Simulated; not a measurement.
{"material": "Ru(0001) on TiO₂(101) (anatase structure)", "family": "metal films on oxides and halides", "design": {"metal": "Ru(0001)", "substrate": "anatase(101)"}, "interface": "Ru(0001) on TiO₂(101) (anatase structure)", "metal_structure": "hcp", "model": "A clean film on a clean face, at 0 K. It is strained to a common cell with at least six of its atoms to a layer, and never to a smaller one or a multiple of that, even where the two lattices match, so it usually meets the face at many different sites. The work of adhesion is the work to part them, or twice the metal's surface energy if that is less. The contact angle follows from it by the Young–Dupré equation.", "method": "r²SCAN+rVV10 with PAW at 450 eV, in the DFT code. The learned potential PET-MAD searched for the face's reconstruction and the film's placing, and DFT relaxed the lowest that it found, with the ceramic's lower half held and the film's outer layers rigid. There is no dipole correction. Each material's crystal and surface energy, and an insulator's band edges, were calculated once beforehand, and aren't among this design's timed runs.", "check_against_measurements": {"summary": "The work of adhesion was compared with published wetting, mostly read at second hand (Harding 1970, Ogino 1973, Li 1992, Gladkikh 2015, and others). Nearly all is of liquid drops, whose works were divided by 0.78, the median ratio of the liquids' measured tensions to the calculated surface energies. On 46 pairs, changes were 0.73 J/m² off, against 0.84 for predicting none, but changes of substrate alone were no better than predicting none, and Fe, Co and Ni on silica came out about 1 J/m² too low. So the least change is supported only for a change of metal. A single contact angle, fitted to all pairs, does better, at 0.60. Pairs that reacted in the laboratory were left out, though some are allowed here, such as Ti on MgO. The angle was not scored, and the height and the barrier are unchecked. Three pairs that were found later, on Y₂O₃ and BaTiO₃, were missed by 0.4 to 0.6 J/m², and leave those figures nearly as they are. Only 16 of the listed crystals were compared, so the rest are unchecked, as are films of Sb, Bi and compounds.", "properties": {"work of adhesion": {"bar": "missed, with an error in a change of 0.73 J/m² where at most 0.45 was allowed, and 73% of signs right where 80% were needed", "least_change_taken_as_resolved": "0.8 J/m²"}}, "failed": {"a work of adhesion's change between two substrates": "an error in a change of 0.68 J/m², against a bar of 0.45 and 0.60 for predicting no change"}}, "warnings": ["A barrier below about 1 eV may be no barrier at all, since r²SCAN's Fermi level stops near its own conduction edge, which lies up to 0.8 eV below HSE06's.", "There is no Hubbard U, and no spin unless the metal is a magnet, so electrons that pass to the oxide's cations are poorly described."], "work_of_adhesion_J_per_m2": 1.38, "work_to_part_J_per_m2": 1.38, "work_to_part_before_sides_relax_J_per_m2": 2.17, "work_to_part_by_PET_MAD_J_per_m2": 0.76, "given_back_as_sides_relax_J_per_m2": {"film": 0.08, "ceramic": 0.71}, "contact_angle_degrees": 125, "metal_surface_energy_J_per_m2": 3.24, "ceramic_surface_energy_mean_of_both_faces_J_per_m2": 0.91, "first_layer_above_highest_ceramic_atom_angstrom": 1.75, "first_layer_to_nearest_ceramic_atom": {"Ru–O": {"least_angstrom": 2.0, "mean_angstrom": 2.35, "film_atoms": 12, "film_atoms_near_the_least": 7, "near_means_within_angstrom": 0.35}, "Ru–Ti": {"least_angstrom": 2.47, "mean_angstrom": 3.08, "film_atoms": 12, "film_atoms_near_the_least": 3, "near_means_within_angstrom": 0.35}}, "in_the_top_angstrom_of_a_cell_of_the_bare_face": "2 O and 1 Ti", "area_angstrom2": 77.4, "film_principal_strains": [0.0209, 0.0038], "angle_as_laid_between_film_shortest_in_plane_bond_and_face_shortest_repeat_degrees": 9.1, "k_mesh": [5, 2, 1], "electron_barrier_with_HSE06_edges_eV": 0.23, "ceramic_HSE06_gap_on_its_mesh_eV": 3.67, "barrier_range_over_the_middle_atoms_eV": 0.27, "barrier_definition": "The bulk's HSE06 conduction edge, lined up on the electrostatic potential at the slab's middle atoms, less the slab's r²SCAN+rVV10 Fermi level. The range is the span of those atoms' line-ups. That span is between single sites of a thin, relaxed slab, and isn't the mean's error. In 173 test designs the innermost atoms alone moved the mean by at most about 0.25 eV.", "bulk_HSE06_and_r2SCAN_edges_seconds_on_16_CPUs": 140, "structure_relaxed_by_PET_MAD": {"cell_angstrom": [[-4.156, 3.543, 0.0], [-9.377, -10.629, 0.0], [0.0, 0.0, 28.533]], "elements": ["O", "O", "O", "O", "Ti", "Ti", "Ti", "Ti", "O", "O", "O", "O", "O", "O", "O", "O", "Ti", "Ti", "Ti", "Ti", "O", "O", "O", "O", "O", "O", "O", "O", "Ti", "Ti", "Ti", "Ti", "O", "O", "O", "O", "O", "O", "O", "O", "Ti", "Ti", "Ti", "Ti", "O", "O", "O", "O", "O", "O", "O", "O", "Ti", "Ti", "Ti", "Ti", "O", "O", "O", "O", "O", "O", "O", "O", "Ti", "Ti", "Ti", "Ti", "O", "O", "O", "O", "Ru", "Ru", "Ru", "Ru", "Ru", "Ru", "Ru", "Ru", "Ru", "Ru", "Ru", "Ru", "Ru", "Ru", "Ru", "Ru", "Ru", "Ru", "Ru", "Ru", "Ru", "Ru", "Ru", "Ru", "Ru", "Ru", "Ru", "Ru", "Ru", "Ru", "Ru", "Ru", "Ru", "Ru", "Ru", "Ru", "Ru", "Ru", "Ru", "Ru", "Ru", "Ru", "Ru", "Ru", "Ru", "Ru", "Ru", "Ru"], "positions_angstrom": [[-8.068, -5.076, 5.5], [-6.762, -1.533, 5.5], [-9.373, -8.618, 5.5], [-5.457, 2.01, 5.5], [-9.578, -4.518, 6.312], [-4.117, -4.518, 6.312], [-10.883, -8.061, 6.312], [-2.812, -0.976, 6.312], [-10.72, -6.11, 6.119], [-9.415, -2.567, 6.119], [-2.648, 0.976, 6.119], [-3.954, -2.567, 6.119], [-7.262, -7.383, 6.902], [-5.957, -3.84, 6.902], [-12.723, -7.383, 6.902], [-4.652, -0.298, 6.902], [-8.262, -9.027, 6.95], [-6.956, -5.484, 6.95], [-4.346, 1.602, 6.95], [-5.651, -1.941, 6.95], [-8.734, -4.829, 7.853], [-7.429, -1.286, 7.853], [-10.04, -8.372, 7.853], [-1.968, -1.286, 7.853], [-12.087, -5.606, 8.957], [-6.627, -5.606, 8.957], [-4.016, 1.48, 8.957], [-5.321, -2.063, 8.957], [-8.311, -4.986, 9.723], [-7.006, -1.443, 9.723], [-9.616, -8.528, 9.723], [-1.545, -1.443, 9.723], [-9.312, -6.629, 9.87], [-8.007, -3.086, 9.87], [-1.241, 0.457, 9.87], [-6.702, 0.457, 9.87], [-10.069, -4.333, 10.416], [-4.599, -4.338, 10.475], [-11.362, -7.89, 10.438], [-3.29, -0.787, 10.444], [-11.059, -5.979, 10.518], [-5.62, -5.982, 10.552], [-3.016, 1.114, 10.512], [-4.308, -2.438, 10.524], [-8.621, -8.982, 11.323], [-7.321, -5.362, 11.329], [-4.696, 1.713, 11.311], [-6.03, -1.797, 11.308], [-10.629, -6.09, 12.473], [-9.45, -2.613, 12.561], [-2.652, 1.06, 12.574], [-4.003, -2.465, 12.484], [-8.229, -9.094, 13.187], [-6.93, -5.54, 13.213], [-4.332, 1.618, 13.23], [-5.856, -1.839, 13.206], [-7.991, -7.189, 13.254], [-6.809, -3.582, 13.341], [-13.672, -7.109, 13.283], [-5.53, 0.134, 13.357], [-8.615, -5.011, 14.434], [-7.49, -1.231, 14.128], [-9.731, -8.478, 14.452], [-2.192, -1.166, 14.454], [-9.707, -6.558, 14.146], [-8.411, -2.992, 14.32], [-1.714, 0.667, 14.234], [-3.144, -2.802, 14.089], [-11.484, -6.278, 14.697], [-6.037, -5.957, 14.919], [-3.448, 1.404, 14.92], [-4.896, -2.255, 14.733], [-5.938, -4.738, 16.715], [-7.959, -2.918, 16.788], [-8.564, -5.494, 16.614], [-9.147, -8.239, 16.625], [-10.652, -3.716, 16.697], [-11.222, -6.411, 16.68], [-11.752, -9.144, 16.712], [-12.047, -11.838, 16.635], [-13.738, -7.334, 16.782], [-14.222, -10.056, 16.716], [-14.705, -12.72, 16.695], [-16.808, -10.972, 16.679], [-6.413, -3.215, 18.777], [-8.546, -1.432, 18.798], [-9.092, -4.116, 18.76], [-9.588, -6.748, 18.693], [-7.023, -5.851, 18.744], [-11.692, -4.966, 18.708], [-12.153, -7.624, 18.791], [-12.685, -10.347, 18.759], [-10.112, -9.394, 18.751], [-14.774, -8.557, 18.765], [-15.299, -11.213, 18.734], [-13.184, -12.984, 18.71], [-5.93, -4.699, 20.905], [-8.008, -2.928, 20.905], [-8.531, -5.585, 20.905], [-9.055, -8.242, 20.905], [-10.609, -3.814, 20.905], [-11.133, -6.471, 20.905], [-11.657, -9.128, 20.905], [-12.181, -11.785, 20.905], [-13.735, -7.356, 20.905], [-14.259, -10.014, 20.905], [-14.782, -12.671, 20.905], [-16.86, -10.899, 20.905], [-6.448, -3.223, 23.033], [-8.526, -1.452, 23.033], [-9.049, -4.109, 23.033], [-9.573, -6.766, 23.033], [-6.972, -5.88, 23.033], [-11.651, -4.994, 23.033], [-12.175, -7.652, 23.033], [-12.699, -10.309, 23.033], [-10.097, -9.423, 23.033], [-14.777, -8.537, 23.033], [-15.3, -11.194, 23.033], [-13.223, -12.966, 23.033]]}, "structure_relaxed_by_DFT": {"cell_angstrom": [[-4.156, 3.543, 0.0], [-9.377, -10.629, 0.0], [0.0, 0.0, 28.533]], "elements": ["O", "O", "O", "O", "Ti", "Ti", "Ti", "Ti", "O", "O", "O", "O", "O", "O", "O", "O", "Ti", "Ti", "Ti", "Ti", "O", "O", "O", "O", "O", "O", "O", "O", "Ti", "Ti", "Ti", "Ti", "O", "O", "O", "O", "O", "O", "O", "O", "Ti", "Ti", "Ti", "Ti", "O", "O", "O", "O", "O", "O", "O", "O", "Ti", "Ti", "Ti", "Ti", "O", "O", "O", "O", "O", "O", "O", "O", "Ti", "Ti", "Ti", "Ti", "O", "O", "O", "O", "Ru", "Ru", "Ru", "Ru", "Ru", "Ru", "Ru", "Ru", "Ru", "Ru", "Ru", "Ru", "Ru", "Ru", "Ru", "Ru", "Ru", "Ru", "Ru", "Ru", "Ru", "Ru", "Ru", "Ru", "Ru", "Ru", "Ru", "Ru", "Ru", "Ru", "Ru", "Ru", "Ru", "Ru", "Ru", "Ru", "Ru", "Ru", "Ru", "Ru", "Ru", "Ru", "Ru", "Ru", "Ru", "Ru", "Ru", "Ru"], "positions_angstrom": [[-8.068, -5.076, 5.5], [-6.762, -1.533, 5.5], [-9.373, -8.618, 5.5], [-5.457, 2.01, 5.5], [-9.578, -4.518, 6.312], [-4.117, -4.518, 6.312], [-10.883, -8.061, 6.312], [-2.812, -0.976, 6.312], [-10.72, -6.11, 6.119], [-9.415, -2.567, 6.119], [-2.648, 0.976, 6.119], [-3.954, -2.567, 6.119], [-7.262, -7.383, 6.902], [-5.957, -3.84, 6.902], [-12.723, -7.383, 6.902], [-4.652, -0.298, 6.902], [-8.262, -9.027, 6.95], [-6.956, -5.484, 6.95], [-4.346, 1.602, 6.95], [-5.651, -1.941, 6.95], [-8.734, -4.829, 7.853], [-7.429, -1.286, 7.853], [-10.04, -8.372, 7.853], [-1.968, -1.286, 7.853], [-12.087, -5.606, 8.957], [-6.627, -5.606, 8.957], [-4.016, 1.48, 8.957], [-5.321, -2.063, 8.957], [-8.311, -4.986, 9.723], [-7.006, -1.443, 9.723], [-9.616, -8.528, 9.723], [-1.545, -1.443, 9.723], [-9.312, -6.629, 9.87], [-8.007, -3.086, 9.87], [-1.241, 0.457, 9.87], [-6.702, 0.457, 9.87], [-10.073, -4.335, 10.42], [-4.608, -4.335, 10.443], [-11.363, -7.892, 10.438], [-3.29, -0.786, 10.445], [-11.059, -5.978, 10.517], [-5.605, -5.981, 10.566], [-3.014, 1.11, 10.529], [-4.309, -2.44, 10.545], [-8.625, -8.963, 11.319], [-7.347, -5.362, 11.325], [-4.702, 1.735, 11.316], [-6.04, -1.787, 11.308], [-10.642, -6.107, 12.449], [-9.44, -2.559, 12.515], [-2.676, 1.038, 12.559], [-4.02, -2.502, 12.464], [-8.235, -9.072, 13.198], [-6.918, -5.514, 13.191], [-4.342, 1.612, 13.231], [-5.844, -1.874, 13.22], [-7.968, -7.183, 13.271], [-6.794, -3.579, 13.357], [-13.635, -7.105, 13.319], [-5.505, 0.102, 13.36], [-8.64, -5.002, 14.396], [-7.486, -1.232, 14.156], [-9.793, -8.445, 14.362], [-2.163, -1.187, 14.39], [-9.71, -6.546, 14.061], [-8.427, -3.016, 14.342], [-1.714, 0.645, 14.196], [-3.109, -2.842, 14.061], [-11.452, -6.197, 14.704], [-6.062, -5.991, 14.892], [-3.442, 1.428, 14.92], [-4.835, -2.245, 14.724], [-5.894, -4.753, 16.683], [-7.912, -2.929, 16.752], [-8.5, -5.522, 16.61], [-9.075, -8.254, 16.614], [-10.59, -3.731, 16.671], [-11.16, -6.426, 16.674], [-11.699, -9.156, 16.672], [-12.019, -11.846, 16.607], [-13.662, -7.379, 16.722], [-14.168, -10.066, 16.688], [-14.663, -12.738, 16.687], [-16.757, -10.999, 16.64], [-6.38, -3.236, 18.748], [-8.483, -1.462, 18.766], [-9.025, -4.119, 18.727], [-9.538, -6.777, 18.675], [-6.952, -5.878, 18.71], [-11.633, -4.987, 18.681], [-12.116, -7.649, 18.75], [-12.638, -10.354, 18.716], [-10.059, -9.429, 18.704], [-14.72, -8.561, 18.705], [-15.247, -11.221, 18.693], [-13.134, -13.002, 18.681], [-5.88, -4.716, 20.823], [-7.957, -2.945, 20.823], [-8.481, -5.602, 20.823], [-9.005, -8.259, 20.823], [-10.559, -3.831, 20.823], [-11.083, -6.488, 20.823], [-11.607, -9.145, 20.823], [-12.131, -11.802, 20.823], [-13.684, -7.374, 20.823], [-14.208, -10.031, 20.823], [-14.732, -12.688, 20.823], [-16.81, -10.916, 20.823], [-6.398, -3.24, 22.951], [-8.475, -1.469, 22.951], [-8.999, -4.126, 22.951], [-9.523, -6.783, 22.951], [-6.921, -5.897, 22.951], [-11.601, -5.012, 22.951], [-12.125, -7.669, 22.951], [-12.649, -10.326, 22.951], [-10.047, -9.44, 22.951], [-14.726, -8.554, 22.951], [-15.25, -11.212, 22.951], [-13.172, -12.983, 22.951]]}, "run_times": ["search of a film's placings with PET-MAD (120 atoms): 129 s on 16 vCPUs (AMD EPYC).", "r²SCAN+rVV10 relaxation of a slab, 5 runs (48 to 120 atoms): 71 to 1,043 s each on 16 vCPUs (AMD EPYC, Intel Xeon).", "r²SCAN+rVV10 levels of a slab (120 atoms): 118 s on 16 vCPUs (AMD EPYC)."]}